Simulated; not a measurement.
{"formula": "TaO(AsO4)", "space_group": "P4/n", "property": "refractive index and optical absorption", "method": {"name": "r²SCAN by independent particles, moved to HSE06's gap, without excitons, local fields, phonons or spin–orbit coupling", "program": "dft", "known_error": "In our tests on 54 crystals with direct gaps over 1.2 eV, it missed the refractive index measured below the gap by 3% on average, while Abbe numbers were about a quarter too high, and absorption near the edge was often only half the measured."}, "notes": ["The onsets share the error of HSE06's gap. In our tests on 35 oxides of early transition metals to which it gave over 4 eV, HSE06's gap was always wider than the measured one, mostly an edge of absorption, by 1.0 eV on average.", "Coordinates of k are in the reciprocal axes of the conventional cell.", "The remaining notes are on the crystal's structure and ground state.", "In a wide-gap oxide of Ti, V, Nb, Ta, Mo or W, the gap in r²SCAN is typically 0 to 15% below the measured edge of absorption, by our tests."], "caution": "The crystal's structure or ground state is in some doubt; see the notes after the results.", "values": {"refractive_index_at_long_wavelengths": 1.94, "electronic_permittivity": 3.78, "refractive_index_at_589_nm": 1.98, "refractive_index_at_589_nm_by_polarisation": {"across c": 1.94, "along c": 2.05}, "birefringence_at_long_wavelengths": 0.091, "birefringence_at_589_nm": 0.102, "abbe_number": 37, "onset_of_direct_absorption_at_1_per_μm_eV": 5.87, "onset_above_band_gap_eV": 0.49, "onset_of_direct_absorption_at_10_per_μm_eV": 6.28, "direct_absorption_at_589_nm_per_μm": 0, "efficiency_of_an_ideal_solar_cell_0.5_μm_thick_by_direct_absorption_percent": 0.0}, "structure": {"origin_choice": 2, "cell": {"a": 6.61, "c": 3.969}, "sites": [["Ta", "2c", 0.25, 0.25, 0.2747], ["As", "2a", 0.25, 0.75, 0], ["O", "2c", 0.25, 0.25, 0.7348], ["O", "8g", 0.0458, 0.7004, 0.7638]], "relaxed_in": "r²SCAN", "starting_structure": "a calculated one from the Open Quantum Materials Database"}, "ground_state": {"method": "r²SCAN", "program": "dft", "energy_above_hull_meV_per_atom": 15, "magnetic_order": "none"}, "notes_on_the_results": {"notes": ["Every transition is moved up by 1.23 eV, which makes the least direct gap 5.65 eV, as in HSE06. The band gap in HSE06 is 5.38 eV, and without phonons nothing is absorbed between the two.", "The transition across r²SCAN's least direct gap, at a point near k = (0, 0, 0.44), is weak: its Kane energy 2|p|²/m is 0.07 eV, as a mean over polarisations (0.11 across c and 0.00 along c). That is summed over the 2 transitions within about 0.03 eV of the lowest. The first transition at that point whose mean Kane energy is 1 eV or more lies 1.72 eV higher.", "Some polarisation reaches 1 per μm at 5.83 eV, and at 6.03 eV all of them do, a spread of 0.20 eV. By axis, it is first reached at 5.83 eV across c and 6.03 eV along c.", "Up to 13 eV, the mean ε₂, smoothed by 0.1 eV, has peaks of 8.8 at 6.9 eV, 3.6 at 10.2 eV and 3.6 at 11.9 eV.", "The remaining notes are on the crystal's structure and ground state.", "The crystal lies 15 meV per atom above another structure of this formula, one from our own calculations in space group Cmc2_1."]}, "run_times": {"this_property": ["HSE06 single point with band energies (14 atoms, 45 k-points, bands at 8 k-points): 12 s on 16 vCPUs (AMD EPYC).", "r²SCAN single point with independent-particle optics, 2 runs (14 atoms, 90 k-points): 14 s (1 k-point for the optics, 34 empty bands) and 3.2 min (50 empty bands, k·p interpolation between the k-points) on 4 vCPUs (AMD EPYC).", "Together these used 17 vCPU-minutes."]}}